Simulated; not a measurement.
{"formula": "C18H14ClN3O3", "space_group": "P-1", "property": "relaxed structure and formation energy", "method": {"name": "r²SCAN+rVV10", "program": "dft", "known_error": "On molecular and organic crystals with hydrogen in our tests, none with a Hubbard U, it put 14 formation energies 0.1 eV per atom below their measured enthalpies, and made volumes 5% too small, on average. Its competing phases and elements may have used any of our builds. Put on one zero, their energies agreed within 0.13 meV per atom in nine of ten, but about one magnetic run in fifty ended in another state."}, "notes": ["The hull is built from a list of measured and predicted phases of these elements, in the same method. Most of those were relaxed by a learned potential and then loosely by DFT, which in a few left the potential's cell as it was.", "The formation energy leaves out zero-point energy, which matters with so much hydrogen, and in our tests those of compounds rich in N–H bonds lay 0.06 to 0.19 eV per atom below their measured enthalpies.", "The cohesive energy is relative to free atoms, and not to free molecules.", "An organic compound can lie far above the hull and still keep, since its bonds change only over high barriers.", "The groups are judged by their atoms' distances, and leave out bonds to metals.", "A label such as C1 counts that element's sites, in the structure's order.", "The formation energy is relative to graphite, H₂ molecules, O₂ molecules, N₂ molecules and Cl₂ molecules.", "Our list of phases has no other structure of this formula, so none was compared.", "In a crystal of molecules, the gap in r²SCAN+rVV10 was typically 35 to 45% narrower than by G₀W₀ in our tests."], "structure": {"cell": {"a": 8.229, "b": 8.814, "c": 11.682, "alpha": 75.8, "beta": 69.63, "gamma": 77.71}, "sites": [["C", "2i", 0.0158, 0.0446, 0.3481], ["C", "2i", 0.0616, 0.0833, 0.6461], ["C", "2i", 0.0878, 0.8084, 0.64], ["C", "2i", 0.1831, 0.2367, 0.3407], ["C", "2i", 0.1783, 0.0992, 0.9327], ["C", "2i", 0.1779, 0.2607, 0.8941], ["C", "2i", 0.2001, 0.0626, 0.333], ["C", "2i", 0.2346, 0.0219, 0.0337], ["C", "2i", 0.2405, 0.0601, 0.632], ["C", "2i", 0.2396, 0.3403, 0.9561], ["C", "2i", 0.2649, 0.7829, 0.626], ["C", "2i", 0.2932, 0.1004, 0.0982], ["C", "2i", 0.2988, 0.2622, 0.0556], ["C", "2i", 0.2956, 0.7736, 0.1543], ["C", "2i", 0.3398, 0.912, 0.6231], ["C", "2i", 0.3412, 0.0153, 0.2131], ["C", "2i", 0.3635, 0.8389, 0.2201], ["C", "2i", 0.4416, 0.7344, 0.303], ["H", "2i", 0.0114, 0.7991, 0.3506], ["H", "2i", 0.0411, 0.5905, 0.6175], ["H", "2i", 0.1345, 0.3229, 0.8153], ["H", "2i", 0.1353, 0.0321, 0.885], ["H", "2i", 0.2223, 0.409, 0.4738], ["H", "2i", 0.2432, 0.9929, 0.4117], ["H", "2i", 0.2482, 0.5891, 0.1037], ["H", "2i", 0.3022, 0.1595, 0.6264], ["H", "2i", 0.2996, 0.4257, 0.5717], ["H", "2i", 0.3429, 0.6684, 0.6165], ["H", "2i", 0.3512, 0.3252, 0.1006], ["H", "2i", 0.3192, 0.5355, 0.2342], ["H", "2i", 0.4638, 0.05, 0.2089], ["H", "2i", 0.4783, 0.8949, 0.612], ["O", "2i", 0.1887, 0.4383, 0.5548], ["O", "2i", 0.2268, 0.8615, 0.0659], ["O", "2i", 0.3016, 0.3071, 0.3349], ["N", "2i", 0.0146, 0.3016, 0.3561], ["N", "2i", 0.2854, 0.6207, 0.1673], ["N", "2i", 0.4916, 0.3554, 0.6299], ["Cl", "2i", 0.2441, 0.5426, 0.9056]], "relaxed_in": "r²SCAN+rVV10", "before_relaxation": {"source": "a measured one from the Crystallography Open Database", "space_group": "P-1", "cell": {"a": 8.544, "b": 9.023, "c": 12.011, "alpha": 75.05, "beta": 69.76, "gamma": 76.22}, "sites": [["C", "2i", 0.0146, 0.0458, 0.3455], ["C", "2i", 0.06, 0.0776, 0.6492], ["C", "2i", 0.0865, 0.8089, 0.6426], ["C", "2i", 0.1766, 0.2304, 0.3399], ["C", "2i", 0.1793, 0.1008, 0.938], ["C", "2i", 0.1795, 0.2585, 0.8995], ["C", "2i", 0.1942, 0.0593, 0.332], ["C", "2i", 0.232, 0.0236, 0.0383], ["C", "2i", 0.2331, 0.0519, 0.6354], ["C", "2i", 0.2363, 0.336, 0.9603], ["C", "2i", 0.2582, 0.7806, 0.6291], ["C", "2i", 0.2863, 0.0999, 0.1018], ["C", "2i", 0.2913, 0.2584, 0.0589], ["C", "2i", 0.2981, 0.7769, 0.1561], ["C", "2i", 0.3304, 0.9053, 0.6262], ["C", "2i", 0.3328, 0.0139, 0.2155], ["C", "2i", 0.3596, 0.8402, 0.2207], ["C", "2i", 0.4409, 0.7367, 0.3025], ["H", "2i", 0.0041, 0.8241, 0.3454], ["H", "2i", 0.0253, 0.6072, 0.64], ["H", "2i", 0.1421, 0.3123, 0.8337], ["H", "2i", 0.1442, 0.0465, 0.8972], ["H", "2i", 0.213, 0.417, 0.472], ["H", "2i", 0.2246, 0.9933, 0.4026], ["H", "2i", 0.2516, 0.5981, 0.1215], ["H", "2i", 0.284, 0.1338, 0.6323], ["H", "2i", 0.291, 0.424, 0.558], ["H", "2i", 0.3224, 0.6826, 0.6223], ["H", "2i", 0.3319, 0.3121, 0.0968], ["H", "2i", 0.3372, 0.5566, 0.217], ["H", "2i", 0.4393, 0.0415, 0.211], ["H", "2i", 0.445, 0.8904, 0.6181], ["O", "2i", 0.1907, 0.4436, 0.5485], ["O", "2i", 0.2256, 0.8651, 0.0708], ["O", "2i", 0.2913, 0.2964, 0.3345], ["N", "2i", 0.0132, 0.2972, 0.3539], ["N", "2i", 0.2953, 0.6258, 0.1661], ["N", "2i", 0.4911, 0.3473, 0.632], ["Cl", "2i", 0.2396, 0.535, 0.9102]]}}, "values": {"formation_energy_eV_per_atom": -0.167, "energy_above_hull_meV_per_atom": 249, "cohesive_energy_eV_per_atom": 5.19, "band_gap_eV": 3.36, "gap_is_direct": true, "least_direct_gap_eV": 3.36, "density_g_per_cm3": 1.55, "volume_Å3_per_atom": 9.77, "magnetic_order": "none", "covalent_groups_of_non_metals_per_formula_unit": {"C18H12ClN3O2": 1, "H2O": 1}, "dimensions_of_bonding": 0, "is_polar": false, "nearest_neighbours_Å": {"H–O": 0.97, "H–N": 1.01, "C–H": 1.08, "C–N": 1.16, "C–O": 1.24, "C–C": 1.37, "C–Cl": 1.74}, "neighbours": {"C1, C12 and C17": "3 C at 1.37 to 1.51 Å", "C2, C5, C6, C9, C11, C13 and C15": "1 H at 1.08 Å and 2 C at 1.38 to 1.40 Å (C–C–C 117 to 121°)", "C3": "2 C at 1.38 and 1.40 Å and 1 N at 1.40 Å", "C4 and C14": "1 O at 1.24 to 1.35 Å, 1 N at 1.34 to 1.35 Å and 1 C at 1.37 to 1.53 Å", "C7 and C16": "1 H at 1.10 Å and 3 C at 1.50 to 1.56 Å", "C8": "1 O at 1.38 Å and 2 C at 1.39 Å", "C10": "2 C at 1.39 Å (122° apart) and 1 Cl at 1.74 Å", "C18": "1 N at 1.16 Å and 1 C at 1.39 Å (N–C–C 178°)", "H1, H3, H4, H6, H8, H10, H11, H13 and H14": "1 C at 1.08 to 1.10 Å", "H2": "1 N at 1.03 Å, facing 1 O at 1.73 Å (N–H···O 163°)", "H5": "1 O at 0.97 Å, facing 1 O at 1.89 Å (O–H···O 167°)", "H7": "1 N at 1.01 Å, facing 1 Cl at 2.46 Å (N–H···Cl 162°)", "H9": "1 O at 0.98 Å, facing 1 N at 1.86 Å (O–H···N 166°)", "H12": "1 N at 1.01 Å, facing 1 O at 2.07 Å (N–H···O 147°)", "O1": "2 H at 0.97 and 0.98 Å (104° apart)", "O2": "2 C at 1.35 and 1.38 Å (119° apart)", "O3": "1 C at 1.24 Å", "N1": "1 H at 1.03 Å and 2 C at 1.35 and 1.40 Å (C–N–C 112°)", "N2": "2 H at 1.01 Å (119° apart) and 1 C at 1.34 Å", "N3": "1 C at 1.16 Å", "Cl": "1 C at 1.74 Å"}, "lowest_mixture_of_other_formulas": [{"formula": "C", "share_of_atoms": 0.449}, {"formula": "(NH4)2CO3·H2O", "space_group": "Pnma", "share_of_atoms": 0.218, "formation_energy_eV_per_atom": -0.855, "structure_is_from": "OQMD"}, {"formula": "NH3·H2O", "space_group": "Pbca", "share_of_atoms": 0.179, "formation_energy_eV_per_atom": -0.675}, {"formula": "NH4Cl", "space_group": "P-43m", "share_of_atoms": 0.154, "formation_energy_eV_per_atom": -0.706, "structure_is_from": "the Materials Project"}], "energy_above_that_mixture_meV_per_atom": 249}, "measured": ["Measured at an unlisted temperature: a = 8.544 Å, b = 9.023 Å, c = 12.011 Å, α = 75.05°, β = 69.76° and γ = 76.22° (RSC Adv., 2016; COD 7226060). The relaxed volume is 7.9% smaller. In the measured cell, the relaxed fractional coordinates put every atom but H within 0.15 Å of its measured place, and every H within 0.32 Å. A measured place of H is often rough, above all where it was found with X-rays, which hardly see H and put it too near the atom that it is bonded to."], "notes_on_the_results": {"notes": ["DFT reaches this structure both by itself and after a learned potential has taken the relaxation's first steps. No distortion of lower symmetry was looked for, except any that an order of spins or orbitals brings, so the crystal may be unstable against one.", "Its volume ends 8% smaller than in the measured structure from which it began. The calculation leaves out thermal and zero-point expansion.", "The strongest bonds, judged by their lengths, form separate C₁₈H₁₂O₂N₃Cl and H₂O groups, and the shortest contact between those is H–O at 1.73 Å. Between atoms other than H it is O–N at 2.73 Å.", "No moments survive from a start with parallel spins.", "The band gap is direct, at the zone-boundary point k = (0, 0.5, 0). Here k is in the reciprocal axes of the conventional cell."]}, "run_times": {"relaxation_and_ground_state": ["The learned potential PET-MAD, first guess at the structure, which DFT may not use (78 atoms): 65 s on 4 vCPUs (AMD EPYC).", "r²SCAN+rVV10 single point, 2 runs (78 atoms, 18 k-points, spin-polarised): 18 s each on 16 vCPUs (AMD EPYC).", "r²SCAN+rVV10 relaxation, 4 runs (78 atoms): from 11 s (18 k-points, 2 steps) to 54 s (12 k-points, 12 steps) on 16 vCPUs, summing to 2.0 min.", "r²SCAN+rVV10 single point with band energies, 3 runs (78 atoms, 18 k-points): from 14 s (bands at 15 k-points) to 68 s (bands at 94 k-points) on 16 vCPUs, summing to 98 s.", "Together these used 73 vCPU-minutes."]}}